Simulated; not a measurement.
{"formula": "CaLa8Co4", "space_group": "C2/m", "property": "Bader charges", "method": {"name": "r²SCAN, with Bader's analysis of the density", "program": "our DFT code", "known_error": "In our tests on over 100 crystals, our DFT code's and VASP's mean charges of an element differed by 0.01 e in the median, and by about 0.3 e at most, in perchlorates, where our DFT code's match a calculation with all the electrons."}, "notes": ["Sites are numbered by element in the order of the structure's list, and are given only where an element's atoms differ by 0.05 e or more.", "A Bader charge is not an oxidation state: in a salt it's usually smaller, and in an alloy it also counts how the atoms share the space.", "Our own script averages the atoms' charges, and gives any maximum of the density on a bond between two like atoms of a non-metal or metalloid to those atoms.", "Electrons between the atoms, as in an electride, count as an atom's unless the density has a maximum there.", "The remaining notes are on the crystal's structure and ground state.", "r²SCAN puts the magnetic metals Cr, Fe and Co too low in energy beside many of their compounds, so one that has been made can seem unstable, most of all where that element is among its competing phases."], "structure": {"cell": {"a": 20.121, "b": 4.048, "c": 13.932, "beta": 132.91}, "sites": [["Ca", "2a", 0, 0, 0], ["La", "4i", 0.0507, 0, 0.7358], ["La", "4i", 0.2875, 0, 0.9265], ["La", "4i", 0.3462, 0, 0.6498], ["La", "4i", 0.353, 0, 0.4037], ["Co", "4i", 0.1444, 0, 0.4715], ["Co", "4i", 0.3365, 0, 0.1828]], "relaxed_in": "r²SCAN", "starting_structure": "a calculated one from the Alexandria database"}, "values": {"mean_charges_e": {"Ca": 0.04, "La": 0.79, "Co": -1.59}, "charges_of_unlike_sites_e": {"La1": 0.84, "La2": 0.74, "La3": 0.71, "La4": 0.87}, "mean_basin_volumes_Å3": {"Ca": 46.1, "La": 33.0, "Co": 26.4}}, "ground_state": {"method": "r²SCAN", "program": "our DFT code", "energy_above_hull_meV_per_atom": 82, "magnetic_order": "none"}, "run_times": {"this_property": ["Our DFT code, r²SCAN single point with Bader charges (13 atoms, 240 k-points): 29 s on 16 vCPUs (AMD EPYC)."]}}